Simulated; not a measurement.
{"material": "amorphous Ti₅₀Zr₃₂La₁₈ oxide", "nominal_atomic_percent": {"La": 6.19, "O": 65.64, "Ti": 17.18, "Zr": 11.0}, "how_its_cells_were_made": "The learned potential PET-MAD-S 1.6 cooled 6 melts of about 99 atoms (starting temperature 3600 to 4000 K) at 78 to 87 K/ps, with its pressure corrected to DFT's, to 45% of their starting temperature, and then to 300 K in a few ps. VASP, in r²SCAN+rVV10 without spin, then relaxed each glass's atoms and volume at 0 K. Springs kept the hot anions from pairing. So fast a quench leaves more disorder than a real glass has, and the composition may really crystallise or unmix.", "cell": "Number 5 of 6. One cell's values scatter about the glass's.", "atoms_in_the_cell": {"La": 6, "O": 65, "Ti": 17, "Zr": 11}, "structure": {"method": "A learned potential's quench, last relaxed in r²SCAN+rVV10 by our DFT code.", "cubic_cell_side_angstrom": 10.691, "positions_angstrom": {"La": [[2.59, 6.64, 7.88], [7.23, 9.27, 8.94], [6.78, 5.3, 3.36], [5.31, 1.93, 3.5], [3.43, 2.74, 7.03], [0.04, 9.29, 6.93]], "O": [[3.51, 1.13, 4.93], [5.34, 10.49, 9.8], [4.09, 4.95, 9.2], [6.34, 4.09, 10.0], [7.86, 2.77, 3.33], [9.54, 10.29, 5.02], [9.16, 4.96, 3.38], [7.55, 6.99, 4.94], [5.04, 6.89, 4.37], [10.28, 9.01, 2.91], [2.53, 3.38, 0.43], [0.25, 9.03, 9.43], [7.82, 4.41, 5.52], [5.57, 7.37, 1.93], [6.79, 1.43, 1.29], [1.61, 10.01, 4.93], [0.53, 7.41, 0.94], [9.72, 5.52, 10.39], [2.9, 5.47, 3.86], [4.94, 10.11, 2.44], [10.21, 1.91, 3.28], [8.32, 7.68, 2.53], [2.78, 2.43, 2.79], [4.99, 3.98, 4.87], [0.92, 3.74, 4.05], [7.69, 5.08, 8.03], [0.07, 0.75, 8.34], [2.44, 9.04, 7.34], [1.73, 0.26, 2.25], [9.5, 0.01, 0.42], [9.92, 3.86, 8.64], [4.93, 6.28, 6.92], [3.24, 8.0, 9.91], [2.59, 4.88, 6.26], [5.58, 3.69, 7.45], [2.85, 8.11, 2.42], [4.31, 1.62, 0.71], [7.13, 9.53, 5.08], [5.2, 8.98, 7.64], [0.6, 6.35, 3.35], [1.7, 7.21, 5.5], [3.26, 5.68, 1.12], [6.97, 9.31, 0.71], [0.65, 1.83, 0.24], [6.19, 6.9, 9.74], [7.67, 5.66, 1.2], [4.38, 9.15, 4.92], [8.98, 3.02, 0.29], [5.12, 3.94, 2.13], [9.85, 7.75, 5.3], [7.56, 7.68, 7.31], [8.23, 10.46, 2.71], [0.43, 4.49, 1.48], [3.64, 0.53, 7.46], [10.37, 4.79, 5.97], [8.45, 10.48, 7.38], [9.11, 2.22, 5.9], [1.28, 1.91, 5.99], [6.55, 1.65, 5.73], [8.76, 7.89, 10.6], [2.31, 0.07, 10.21], [1.61, 3.18, 8.44], [7.82, 2.41, 8.34], [10.25, 6.99, 7.9], [1.43, 6.02, 9.78]], "Ti": [[8.66, 8.64, 4.24], [4.55, 8.37, 3.04], [3.25, 10.22, 5.87], [7.14, 3.12, 6.71], [6.96, 7.23, 0.66], [8.18, 3.76, 9.48], [8.1, 0.39, 5.78], [1.12, 5.45, 4.99], [2.39, 1.39, 0.98], [5.72, 0.08, 0.88], [8.9, 9.31, 1.54], [5.75, 5.35, 8.57], [9.43, 3.41, 4.31], [4.12, 5.45, 5.22], [2.35, 7.08, 0.52], [10.36, 7.15, 9.73], [0.39, 0.12, 9.99]], "Zr": [[10.64, 2.51, 7.33], [8.79, 1.67, 1.8], [1.21, 8.26, 3.7], [8.71, 6.16, 6.49], [9.75, 6.03, 1.76], [5.96, 8.0, 6.01], [4.57, 3.74, 0.3], [1.46, 1.4, 3.99], [0.58, 3.9, 10.18], [2.18, 4.33, 2.39], [3.67, 9.79, 8.89]]}}, "density": {"method": "The volume that VASP's r²SCAN+rVV10 gave after the learned potential's quench.", "known_error": "It was 4% from the measured density (root mean square) in 45 oxide glasses and dense films.", "g_per_cm3": 5.02}, "thermal_conductivity": {"method": "Calculated by the harmonic theory of Allen and Feldman, in r²SCAN+rVV10 without spin, by our plane-wave PAW DFT code. That relaxed the cell's atoms again at its volume, to 0.003 eV/Å, and found its force constants by perturbation theory, at 500 eV and Γ. They were interpolated to 4×4×4 wavevectors, with the long-ranged forces of the Born charges. A mode's diffusivity sums its couplings to the others by the heat flux, and we gave that sum's delta function a Gaussian's standard deviation of 1.1 meV, which is four spacings of the lower half of the modes. The modes have Bose–Einstein statistics, and the structure is frozen at every temperature. Anharmonicity, the long free paths of sound waves, any electrons' heat and a film's interfaces are left out.", "known_error": "It usually reads low, and it failed its check on films. For about 55 bulk oxide glasses at room temperature, it gave a median 0.8 of the measured value, and 0.65 to 1.1 for eight in ten. About a quarter of those were measured as diffusivities, which we multiplied by our own heat capacities. For 19 oxide and nitride films the median was 0.8 too, but that range was 0.5 to 1.6, and it predicted the changes between one laboratory's films no better than assuming none. In–Zn and In–Ga–Zn oxides read 0.45 to 0.75, and no oxide of Hf or Zr could be checked. Other temperatures are nearly unchecked, and the cold values can be much lower still, as Si₃N₄'s was at 100 K.", "cautions": ["Some of these results are doubtful; see the notes after them."], "at_300_k_w_per_m_k": 1.02, "along_x_y_and_z_at_300_k_w_per_m_k": [0.991, 0.937, 1.13], "by_temperature_w_per_m_k": {"100 K": 0.467, "150 K": 0.679, "200 K": 0.833, "250 K": 0.943, "300 K": 1.02, "400 K": 1.12, "500 K": 1.17, "600 K": 1.2}, "notes_on_the_results": {"cautions": ["In this cell, some interpolated modes away from Γ are imaginary, and are left out."]}}, "dielectric_response": {"method": "Perturbation theory in r²SCAN+rVV10 by our DFT code, on a shifted 2×2×2 mesh, with the ions' part from the harmonic modes at Γ. One soft mode can dominate that part in a cell.", "known_error": "These weren't themselves checked against measurements. In 356 oxide cells both constants were a median 2% above those of a method in VASP, whose static constant erred by about 25% against measured oxides. That one was 1.6 to 1.8 times too high for five of nine films with much La or Zr, and only 0.4 to 0.6 of the four highest measured constants, those of Nb₂O₅, SrTa₂O₆, LaLuO₃ and a bismuth borate.", "electronic_dielectric_constant": 4.99, "static_dielectric_constant": 32.6, "mean_born_charges_e": {"La": 4.4, "O": -2.6, "Ti": 4.86, "Zr": 5.43}}, "run_times": ["r²SCAN+rVV10 relaxation, perturbation theory with a field and Allen–Feldman sums in our DFT code (99 atoms): 669 s on 16 vCPUs (AMD EPYC)."]}